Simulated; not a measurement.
{"formula": "C18H10F2N2O4", "space_group": "P2_1/c", "property": "orbital make-up of the electronic states", "method": {"name": "r²SCAN+rVV10, with Löwdin's projections of the states", "program": "our DFT code", "known_error": "In our tests on 61 crystals, our DFT code and VASP agreed within 0.05 eV on a centre and 1 point on a share nine times in ten, but another choice of orbitals often changes a share by 10 to 60% of itself, and typically moves a centre by 0.1 eV, or by 0.3 for an early metal's d and 0.7 for a metal's p."}, "notes": ["Our DFT code projects the states on free atoms' orbitals, made orthogonal by Löwdin's method, and our own script averages over energy, so counts and shares are approximate.", "A shell's centre is the mean energy of the middle 80% of its filled states, over all its element's atoms, and its marks are the means around their 10% and 90% points. Its count includes its share of the bonds, so a formally empty shell has one too.", "Energies are from the valence-band top, and states are counted down to −12 eV. A shell may have gaps between its marks, so its centre is a mean and needn't be a level. Weight in a distant band can pull a mark far out, and the centre too.", "The shares of the highest filled and the lowest empty state are means over any states that are degenerate with them. Those within 0.3 eV can differ, since a flatter band nearby can outweigh that state.", "The rest of the states lies in shells that aren't named, such as most elements' outer s, or in no orbital, as between the atoms."], "caution": "Some of these results are doubtful; see the notes after them.", "values": {"filled_shells": {"C 2p": {"electrons_per_atom": 2.5, "centre_eV": -5.3, "lower_mark_eV": -9.8, "upper_mark_eV": -1.0}, "H 1s": {"electrons_per_atom": 0.6, "centre_eV": -6.01, "lower_mark_eV": -10.1, "upper_mark_eV": -3.2}, "O 2p": {"electrons_per_atom": 4.6, "centre_eV": -4.48, "lower_mark_eV": -9.0, "upper_mark_eV": -1.2}, "N 2p": {"electrons_per_atom": 3.5, "centre_eV": -4.56, "lower_mark_eV": -9.9, "upper_mark_eV": -1.1}, "F 2p": {"electrons_per_atom": 5.2, "centre_eV": -6.17, "lower_mark_eV": -9.3, "upper_mark_eV": -3.6}}, "shares_within_0.3_eV_of_the_valence_band_top_percent": {"C 2p": 69, "O 2p": 16, "F 2p": 8, "N 2p": 6, "the rest": 1}, "shares_within_0.3_eV_of_the_conduction_band_bottom_percent": {"C 2p": 53, "O 2p": 44, "the rest": 2}, "shares_of_the_highest_filled_state_percent": {"C 2p": 86, "N 2p": 13, "the rest": 1}, "shares_of_the_lowest_empty_state_percent": {"C 2p": 54, "O 2p": 44, "the rest": 2}}, "structure": {"cell": {"a": 12.124, "b": 3.653, "c": 17.66, "beta": 117.52}, "sites": [["C", "4e", 0.0089, 0.164, 0.434], ["C", "4e", 0.0118, 0.1647, 0.8629], ["C", "4e", 0.0951, 0.6359, 0.7124], ["C", "4e", 0.1081, 0.5322, 0.0739], ["C", "4e", 0.2097, 0.7305, 0.2204], ["C", "4e", 0.217, 0.5709, 0.153], ["C", "4e", 0.3856, 0.1967, 0.9487], ["C", "4e", 0.4134, 0.0326, 0.0341], ["C", "4e", 0.477, 0.1456, 0.9194], ["H", "4e", 0.1002, 0.063, 0.8702], ["H", "4e", 0.094, 0.5069, 0.7672], ["H", "4e", 0.2502, 0.201, 0.0253], ["H", "4e", 0.2921, 0.7379, 0.781], ["H", "4e", 0.3045, 0.029, 0.6585], ["O", "4e", 0.2886, 0.1307, 0.4092], ["O", "4e", 0.3318, 0.062, 0.0622], ["N", "4e", 0.114, 0.1279, 0.5074], ["F", "4e", 0.4526, 0.2088, 0.3435]], "relaxed_in": "r²SCAN+rVV10", "starting_structure": "a measured one from the Crystallography Open Database"}, "ground_state": {"method": "r²SCAN+rVV10", "program": "our DFT code", "energy_above_hull_meV_per_atom": 324, "magnetic_order": "none"}, "notes_on_the_results": {"notes": ["What a shell has below the lowest energy that is counted, as in the 2s bands of N, O and F, is left out, so its count can be short. That limit may run through a band here, so the marks and centres of H 1s may depend on it.", "The remaining notes are on the crystal's structure and ground state.", "Its volume ends 7% smaller than in the measured structure from which it began. The calculation leaves out thermal and zero-point expansion.", "In our tests on crystals of molecules, so narrow a gap in r²SCAN+rVV10 was typically 25 to 40% narrower than HSE06's, which may itself be too narrow."]}, "run_times": {"this_property": ["Our DFT code, r²SCAN+rVV10 single point with density of states (72 atoms, 63 k-points, 300-point k-mesh for the density of states): 73 s on 16 vCPUs (AMD EPYC)."]}}